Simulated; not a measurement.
{"formula": "AgSbO(SeO3)2", "space_group": "Cmcm", "property": "surface energy and band edges", "of": {"face": "(1 0 0)", "termination": "Se, with O at 0.65 Å beneath it as cut"}, "method": {"name": "r²SCAN+rVV10 on a slab, with HSE06 for the band edges that are marked so", "program": "dft", "known_error": "In our tests on ten faces, ionisation energies were on average 0.4 eV off in HSE06 and 0.8 in r²SCAN, and up to 1.1 and 1.7 too low (MgO), and seven faces' affinities 0.3 and 0.4 eV off on average, and up to 0.9 and 1.2; the surface energy is untested."}, "notes": ["Layers, chains or molecules can stay where the learned potential left them, with forces under the limit, so the outer atoms' moves are unsure.", "The cut breaks no bond between nearest neighbours.", "The slab is bare and stoichiometric. A learned potential (PET-OMat) chose its cut and starting positions, from which r²SCAN+rVV10 relaxed it, with its middle held. A reconstruction may have been missed.", "The values leave out spin–orbit coupling.", "The remaining notes are on the crystal's structure and ground state.", "r²SCAN+rVV10 puts Cu's and Ag's filled d levels too high, so such a compound's gap is typically 0.8 to 1.5 eV too narrow, and can close."], "caution": "Some of these results are doubtful; see the notes after them.", "values": {"surface_energy_J_per_m2": 0.32, "cleavage_energy_meV_per_A2": 39.8, "ionisation_energy_eV": 5.13, "electron_affinity_eV": 2.95, "ionisation_energy_hse06_eV": 5.87, "electron_affinity_hse06_eV": 2.6, "gap_at_face_eV": 2.18, "tensile_surface_stress_averaged_over_directions_N_per_m": 0.3, "outer_atoms_move_out_from_slab_middle_A": {"Se": -0.08}}, "structure": {"cell": {"a": 10.713, "b": 7.802, "c": 7.149}, "sites": [["Ag", "4a", 0, 0, 0], ["Sb", "4b", 0, 0.5, 0], ["Se", "8g", 0.2122, 0.2418, 0.25], ["O", "4c", 0, 0.5945, 0.25], ["O", "8g", 0.1516, 0.046, 0.25], ["O", "16h", 0.1305, 0.3252, 0.056]], "relaxed_in": "r²SCAN+rVV10", "starting_structure": "a guess, made by putting other elements into another crystal's structure, and relaxing or resizing it with learned potentials", "slab": {"atoms": 66, "thickness_A": 16.1, "surface_cell": {"a": 7.15, "b": 7.8, "gamma": 90.0}}}, "ground_state": {"method": "r²SCAN+rVV10", "program": "dft", "energy_above_hull_meV_per_atom": 0, "magnetic_order": "none"}, "notes_on_the_results": {"notes": ["Relaxed in a learned potential, the crystal itself gains a little by distorting, which may have lowered this surface energy by up to 0.03 J/m²."]}, "run_times": {"this_property": ["The learned potential PET-OMat, first guess at the structure, which DFT may not use (22 atoms): 13 s on 4 vCPUs (AMD EPYC).", "The learned potential PET-OMat, screening and relaxations of candidate slabs, 3 runs: from 5.2 min (at most 128 atoms, 1 face) to 9.8 min (at most 128 atoms, 12 faces) on 16 vCPUs (Intel Xeon), summing to 21 min.", "r²SCAN+rVV10 relaxation in a fixed cell, 4 runs (9 k-points, cell with vacuum): from 19 s (44 atoms, 6 steps) to 36 s (66 atoms, 6 steps) on 16 vCPUs (AMD EPYC), summing to 1.8 min.", "r²SCAN+rVV10 single point, 4 runs (cell with vacuum): from 13 s (66 atoms, 9 k-points) to 37 s (66 atoms, 12 k-points) on 16 vCPUs, summing to 92 s.", "r²SCAN+rVV10 single point, 4 runs: from 12 s (22 atoms, 48 k-points) to 33 s (44 atoms, 4 k-points, cell with vacuum) on 4 vCPUs (AMD EPYC), summing to 80 s.", "r²SCAN+rVV10 single point with band energies, 2 runs (66 atoms, bands at 16 k-points, cell with vacuum): 33 s (9 k-points) and 53 s (12 k-points) on 16 vCPUs (AMD EPYC).", "r²SCAN+rVV10 single point with band energies, 2 runs (22 atoms, bands at 1 k-point): 12 s (36 k-points) and 13 s (48 k-points) on 4 vCPUs (AMD EPYC).", "HSE06 single point with band energies (22 atoms, 48 k-points, bands at 2 k-points): 44 s on 16 vCPUs (AMD EPYC).", "HSE06 single point, 2 runs (44 atoms, 4 k-points, cell with vacuum): 39 to 47 s each on 16 vCPUs (AMD EPYC).", "Together these used 7.7 vCPU-hours.", "These runs were for 2 cuts of its faces together."]}}